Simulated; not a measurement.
{"formula": "RbLiTlI3", "space_group": "P2_1/m", "property": "orbital make-up of the electronic states", "method": {"name": "r²SCAN+rVV10, with Löwdin's projections of the states", "program": "our DFT code", "known_error": "In our tests on 61 crystals, our DFT code and VASP agreed within 0.05 eV on a centre and 1 point on a share nine times in ten, but another choice of orbitals often changes a share by 10 to 60% of itself, and typically moves a centre by 0.1 eV, or by 0.3 for an early metal's d and 0.7 for a metal's p."}, "notes": ["Our DFT code projects the states on free atoms' orbitals, made orthogonal by Löwdin's method, and our own script averages over energy, so counts and shares are approximate.", "A shell's centre is the mean energy of the middle 80% of its filled states, over all its element's atoms, and its marks are the means around their 10% and 90% points. Its count includes its share of the bonds, so a formally empty shell has one too.", "Energies are from the valence-band top, and states are counted down to −17 eV. A shell may have gaps between its marks, so its centre is a mean and needn't be a level. Weight in a distant band can pull a mark far out, and the centre too.", "The shares of the highest filled and the lowest empty state are means over any states that are degenerate with them. Those within 0.3 eV can differ, since a flatter band nearby can outweigh that state.", "The rest of the states lies in shells that aren't named, such as most elements' outer s, or in no orbital, as between the atoms. Most metals' empty p shells aren't projected on, so their neighbours' counts and shares take in part of that weight.", "These states are calculated without spin–orbit coupling, which would split I 5p, Rb 4p and Tl 6p.", "The remaining notes are on the crystal's structure and ground state.", "Without spin–orbit coupling, the gap in r²SCAN+rVV10 of a halide of Tl or Pb is typically about 10% too narrow.", "With spin–orbit coupling a gap in r²SCAN+rVV10 is usually too narrow, so it needn't be nearer the real one than the gap without."], "caution": "The crystal's structure or ground state is in some doubt; see the notes after the results.", "structure": {"cell": {"a": 10.087, "b": 4.803, "c": 10.482, "beta": 106.21}, "sites": [["Rb", "2e", 0.1922, 0.25, 0.2399], ["Li", "2e", 0.0955, 0.25, 0.6118], ["Tl", "2e", 0.6474, 0.25, 0.1226], ["I", "2e", 0.0994, 0.25, 0.8706], ["I", "2e", 0.548, 0.25, 0.7805], ["I", "2e", 0.8141, 0.25, 0.4749]], "relaxed_in": "r²SCAN+rVV10", "starting_structure": "a calculated one from the Alexandria database"}, "values": {"filled_shells": {"Rb 4p": {"electrons_per_atom": 6.0, "centre_eV": -10.34, "lower_mark_eV": -10.4, "upper_mark_eV": -10.2}, "Tl 6s": {"electrons_per_atom": 2.0, "centre_eV": -3.9, "lower_mark_eV": -4.9, "upper_mark_eV": -0.3}, "Tl 6p": {"electrons_per_atom": 1.0, "centre_eV": null, "lower_mark_eV": null, "upper_mark_eV": -1.2}, "I 5p": {"electrons_per_atom": 5.5, "centre_eV": -1.54, "lower_mark_eV": -2.7, "upper_mark_eV": -0.6}}, "shares_within_0.3_eV_of_the_valence_band_top_percent": {"I 5p": 76, "Tl 6s": 21, "Tl 6p": 1, "the rest": 2}, "shares_within_0.3_eV_of_the_conduction_band_bottom_percent": {"Tl 6p": 68, "I 5p": 16, "Tl 6s": 1, "the rest": 15}, "shares_of_the_highest_filled_state_percent": {"I 5p": 77, "Tl 6s": 21, "the rest": 2}, "shares_of_the_lowest_empty_state_percent": {"Tl 6p": 69, "I 5p": 14, "Tl 6s": 1, "the rest": 16}}, "ground_state": {"method": "r²SCAN+rVV10", "program": "our DFT code", "energy_above_hull_meV_per_atom": 35, "magnetic_order": "none"}, "notes_on_the_results": {"notes": ["Part of Tl 6p lies far down, among the s bands, which pull its lower mark down to −11.6 eV, and can pull its centre too, which comes out at −3.25 eV, so neither is given as a value.", "The highest energy at which Rb 4p holds most of the states is −10.35 eV, with no empty range between that and the next filled states.", "The remaining notes are on the crystal's structure and ground state.", "The crystal's relaxation moved far from the starting structure."]}, "run_times": {"this_property": ["Our DFT code, r²SCAN+rVV10 single point with density of states (12 atoms, 45 k-points, 432-point k-mesh for the density of states): 71 s on 16 vCPUs (Intel Xeon)."]}}